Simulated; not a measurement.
{"formula": "MoN", "space_group": "P-6m2", "property": "surface energy and work function", "of": {"face": "(1 0 -1 0)", "terminations": ["Mo, with N at 0.83 Å beneath it as cut", "N, with Mo at 0.83 Å beneath it as cut"]}, "method": {"name": "r²SCAN on a slab", "program": "dft", "known_error": "In our r²SCAN tests, work functions were 0.2 eV too low on average and up to 0.7 (37 faces of 16 crystals), and five elements' mean surface energies within 21% of measurement; compounds' are untested."}, "notes": ["The surface stress is rough: in our test on one face of a metal, it went from 0.8 to 1.9 N/m with the mesh and the thickness.", "The cut breaks 24.6 Mo–Mo (2.86 Å) and 24.6 Mo–N (2.18 Å) bonds per nm², for the two new faces together.", "The slab's two sides differ, so its energy and stress are their means, and any pair of numbers is in the order of the terminations.", "The slab is bare and stoichiometric. A learned potential (PET-OMat) chose its cut and starting positions, from which r²SCAN relaxed it, with its middle held. A reconstruction may have been missed, and no other thickness was tried."], "caution": "The crystal's structure or ground state is in some doubt; see the notes after the results.", "structure": {"cell": {"a": 2.862, "c": 2.84}, "sites": [["Mo", "1a", 0, 0, 0], ["N", "1d", "1/3", "2/3", 0.5]], "relaxed_in": "r²SCAN", "starting_structure": "a calculated one from the Open Quantum Materials Database", "slab": {"atoms": 12, "thickness_A": 14.9, "surface_cell": {"a": 2.84, "b": 2.86, "gamma": 90.0}}}, "values": {"mean_surface_energy_J_per_m2": 1.72, "work_function_eV": [4.66, 5.3], "mean_tensile_surface_stress_averaged_over_directions_N_per_m": 4.2, "outer_atoms_move_out_from_slab_middle_A": [{"Mo": -0.12}, {"N": -0.14}]}, "measured": ["Measured on MoN (phase not stated): work function 5.33 eV (capacitor top electrode material)."], "ground_state": {"method": "r²SCAN", "program": "dft", "energy_above_hull_meV_per_atom": 140, "magnetic_order": "none"}, "notes_on_the_results": {"notes": ["The remaining notes are on the crystal's structure and ground state.", "Another structure of this formula, a measured one (COD 1532798) in space group P6_3mc, lies 107 meV per atom below the crystal."]}, "run_times": {"this_property": ["The learned potential PET-OMat, first guess at the structure, which DFT may not use (2 atoms): 9 s on 4 vCPUs (AMD EPYC).", "The learned potential PET-OMat, screening and relaxations of candidate slabs, 3 runs (at most 112 atoms): from 19 s (1 face) to 85 s (12 faces) on 16 vCPUs, summing to 2.1 min.", "r²SCAN relaxation in a fixed cell, 3 runs (cell with vacuum): from 9 s (12 atoms, 169 k-points, 5 steps) to 43 s (24 atoms, 104 k-points, 6 steps) on 16 vCPUs (AMD EPYC), summing to 79 s.", "r²SCAN single point, 4 runs: from 20 s (4 atoms, 4,807 k-points) to 47 s (2 atoms, 12,635 k-points) on 4 vCPUs (AMD EPYC), summing to 1.9 min.", "r²SCAN single point, 2 runs (cell with vacuum): 33 s (16 atoms, 361 k-points) and 36 s (24 atoms, 209 k-points) on 16 vCPUs.", "Together these used 81 vCPU-minutes.", "These runs were for 3 cuts of its faces together."]}}